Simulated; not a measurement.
{"formula": "La2IrCu3", "space_group": "Fmmm", "property": "electric field gradients and quadrupole couplings", "method": {"name": "r²SCAN", "program": "dft", "known_error": "These runs use's own PAW data, which differ from the ground state's."}, "notes": ["The gradients are for atoms at rest. Vzz is the tensor's principal value of largest size. A coupling is the size of eQVzz/h, for the isotope's tabulated quadrupole moment Q (Stone, IAEA, INDC(NDS)-0833, 2021). A site's number counts its element's sites in the structure's order.", "Spin–orbit coupling is left out, which can move the gradients at and beside Ir. In our tests it moved some heavy elements' by next to nothing, and Bi's in Bi₂Se₃ by over half."], "caution": "Some of these results are doubtful; see the notes after them.", "values": {"sites": {"La1": {"Vzz_1e21_V_per_m2": 4.16, "asymmetry": 0.91, "isotope": "139La", "quadrupole_coupling_size_MHz": 20.7, "highest_NQR_line_MHz": 4.05}, "La2": {"Vzz_1e21_V_per_m2": -3.85, "asymmetry": 0.98, "isotope": "139La", "quadrupole_coupling_size_MHz": 19.2, "highest_NQR_line_MHz": 3.69}, "Ir": {"Vzz_1e21_V_per_m2": 20.7, "asymmetry": 0.76, "Vzz_axis": "along a", "isotope": "191Ir", "quadrupole_coupling_size_MHz": 408, "highest_NQR_line_MHz": 223}, "Cu1": {"Vzz_1e21_V_per_m2": 5.42, "asymmetry": 0.36, "isotope": "63Cu", "quadrupole_coupling_size_MHz": 28.9, "highest_NQR_line_MHz": 14.7}, "Cu2": {"Vzz_1e21_V_per_m2": 5.81, "asymmetry": 0.66, "isotope": "63Cu", "quadrupole_coupling_size_MHz": 30.9, "highest_NQR_line_MHz": 16.5}}}, "structure": {"cell": {"a": 7.894, "b": 8.721, "c": 14.535}, "sites": [["La", "8f", 0.25, 0.25, 0.25], ["La", "8g", 0.2401, 0, 0], ["Ir", "8i", 0, 0, 0.159], ["Cu", "8i", 0, 0, 0.3339], ["Cu", "16m", 0, 0.2411, 0.4171]], "relaxed_in": "r²SCAN", "starting_structure": "a calculated one from the Alexandria database"}, "ground_state": {"method": "r²SCAN", "program": "dft", "energy_above_hull_meV_per_atom": 35, "magnetic_order": "none"}, "notes_on_the_results": {"notes": ["By Löwdin's projections in the DFT code, Ir's d orbitals hold 8.27 electrons, and dxy + dx²−y² − (dxz + dyz)/2 − dz² is −0.03, with z along the axis of Vzz. These counts move charge from anions to cations, so they compare only between sites with like neighbours, and to about 0.03 electron. A positive imbalance makes Vzz more positive, but uneven p orbitals, which aren't counted, often outweigh it.", "The gradient at Ir is less sure than the known error says.", "At La1, La2, Cu1 and Cu2, a coarser mesh of k-points may change the gradient by up to a quarter, or by 0.04 × 10²¹ V/m² where it is small.", "Where the asymmetry is near 1, Vzz's sign and axis say little."]}, "run_times": {"this_property": ["r²SCAN single point with electric field gradients (12 atoms, 864 k-points): 92 s on 4 vCPUs (Intel Xeon).", "r²SCAN single point with electric field gradients on a coarser k-mesh as a check (12 atoms, 400 k-points): 76 s on 4 vCPUs (Intel Xeon).", "r²SCAN single point (12 atoms, 400 k-points): 19 s on 16 vCPUs (AMD EPYC).", "Together these used 16 vCPU-minutes."]}}